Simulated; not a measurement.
{"series": "Loss of X from ReX2 as a radical, in the gas", "what_changes": "the ligand X", "about": "These values are gathered from the members' own records, and the series may have further members that aren't given here. A pair of members is compared in the methods that have both. The methods disagree on it if two put it in opposite orders, each by more than any stated margin, and it's otherwise too close to tell if one is within that margin. Signs are counted likewise. A percentage is null where the mean size is within the margin. Agreement between methods doesn't show that they're right.", "quantities": [{"quantity": "the reaction's enthalpy at 298 K, in kJ/mol", "methods_and_checks": ["Single points, in Gaussian bases, on PBE0-D3(BJ) structures, with shared vibrational and spin–orbit terms. CCSD(T) is in a triple-zeta basis, with MP2's correction to quadruple zeta. A member may never have been made. The check that follows covers only the members that are marked as within it. On 30 measured transition metals' bond enthalpies (nearly all to F, Cl or methyl, and none of them to Zr or Hf), ωB97M-V is off by a mean of 18 kJ/mol (4.8%), and passes the marks that were set beforehand."], "members": [{"member": "ReF2 (X = F)", "note": "It's within the check. The methods disagree on the spin of ReF: the septet is lower in r²SCAN-D4. Every value is for the quintet.", "ωB97M-V": 525.2, "PBE0-D3(BJ)": 556.3, "r²SCAN-D4": 576.9, "ωB97M(2)": 543.3, "CCSD(T)": 540.5}, {"member": "ReCl2 (X = Cl)", "note": "It's within the check. The methods disagree on the spin of ReCl: the septet is lower in PBE0-D3(BJ) and r²SCAN-D4 and ωB97M(2). Every value is for the quintet.", "ωB97M-V": 440.1, "PBE0-D3(BJ)": 474.8, "r²SCAN-D4": 488.3, "ωB97M(2)": 455.5, "CCSD(T)": 448.2}, {"member": "ReBr2 (X = Br)", "note": "It's within the check. The methods disagree on the spin of ReBr: the septet is lower in PBE0-D3(BJ) and r²SCAN-D4 and ωB97M(2). Every value is for the quintet. Its own record has more doubts.", "ωB97M-V": 378.4, "PBE0-D3(BJ)": 421.4, "r²SCAN-D4": 435.1, "ωB97M(2)": 405.3, "CCSD(T)": 399.9}, {"member": "ReI2 (X = I)", "note": "It's within the check. In ωB97M-V the quintet of ReI is only 2 kJ/mol higher, which is too little to be sure of its spin.", "ωB97M-V": 316.9, "PBE0-D3(BJ)": 329.1, "r²SCAN-D4": 327.3, "ωB97M(2)": 327.1, "CCSD(T)": 319.8}], "agreement": {"margin": 4.0, "all methods": {"on_each_member's_sign": {"agree": 4, "disagree": 0}, "on_each_pair's_order": {"agree": 6, "disagree": 0}}, "PBE0-D3(BJ) against ωB97M-V": {"on_each_member's_sign": {"agree": 4, "disagree": 0}, "on_each_pair's_order": {"agree": 6, "disagree": 0}, "mean_difference": 30.2, "mean_absolute_difference_as_percent_of_the_mean_size": 7.3, "mean_absolute_difference_in_changes_between_members_as_percent_of_their_mean_size": 14.0}, "r²SCAN-D4 against ωB97M-V": {"on_each_member's_sign": {"agree": 4, "disagree": 0}, "on_each_pair's_order": {"agree": 6, "disagree": 0}, "mean_difference": 41.8, "mean_absolute_difference_as_percent_of_the_mean_size": 10.1, "mean_absolute_difference_in_changes_between_members_as_percent_of_their_mean_size": 20.7}, "ωB97M(2) against ωB97M-V": {"on_each_member's_sign": {"agree": 4, "disagree": 0}, "on_each_pair's_order": {"agree": 6, "disagree": 0}, "mean_difference": 17.6, "mean_absolute_difference_as_percent_of_the_mean_size": 4.3, "mean_absolute_difference_in_changes_between_members_as_percent_of_their_mean_size": 7.7}, "CCSD(T) against ωB97M-V": {"on_each_member's_sign": {"agree": 4, "disagree": 0}, "on_each_pair's_order": {"agree": 6, "disagree": 0}, "mean_difference": 11.9, "mean_absolute_difference_as_percent_of_the_mean_size": 2.9, "mean_absolute_difference_in_changes_between_members_as_percent_of_their_mean_size": 9.2}}}, {"quantity": "the length of the bond that breaks, in Å", "methods_and_checks": ["Relaxed in PBE0-D3(BJ), in the DFT code. On 33 measured gas-phase bond lengths, PBE0-D3(BJ) is off by a mean of 0.009 Å (0.5%), and passes the marks that were set beforehand."], "members": [{"member": "ReF2 (X = F)", "PBE0-D3(BJ)": 1.913}, {"member": "ReCl2 (X = Cl)", "PBE0-D3(BJ)": 2.277}, {"member": "ReBr2 (X = Br)", "PBE0-D3(BJ)": 2.416}, {"member": "ReI2 (X = I)", "PBE0-D3(BJ)": 2.604}]}]}